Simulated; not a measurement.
{"formula": "CoSb2O6", "space_group": "P4_2/mnm", "property": "orbital make-up of the electronic states", "method": {"name": "r²SCAN+U (U = 2.3 eV on Co), with Löwdin's projections of the states", "program": "our DFT code", "known_error": "In our tests on eleven compounds of Cr to Ni, VASP's U, which acts on other orbitals than our DFT code's, gave the d states 1 to 9 points more of the valence edge, in one made the lowest empty state another band's, and moved the d states' centre up by up to 0.4 eV and the anion's p down by up to 0.6 in the five where those were compared, while another choice of orbitals often changes a share by 10 to 60% of itself."}, "notes": ["Our DFT code projects the states on free atoms' orbitals, made orthogonal by Löwdin's method, and our own script averages over energy, so counts and shares are approximate.", "A shell's centre is the mean energy of the middle 80% of its filled states, over all its element's atoms, and its marks are the means around their 10% and 90% points. Its count includes its share of the bonds, so a formally empty shell has one too.", "What a shell has below the lowest energy that is counted, as in the 2s bands of N, O and F, is left out, so its count can be short.", "Energies are from the valence-band top, and states are counted down to −12 eV, or −17 for Sb 5s. A shell may have gaps between its marks, so its centre is a mean and needn't be a level. Weight in a distant band can pull a mark far out, and the centre too.", "The U lowers the filled states of the shell that it acts on and raises the empty ones, so these figures depend on its size.", "The shares of the highest filled and the lowest empty state are means over any states that are degenerate with them. Those within 0.3 eV can differ, since a flatter band nearby can outweigh that state.", "The rest of the states lies in shells that aren't named, such as most elements' outer s, or in no orbital, as between the atoms. Most metals' empty p shells aren't projected on, so their neighbours' counts and shares take in part of that weight.", "These states are calculated without spin–orbit coupling, which would split Sb 5p.", "The remaining notes are on the crystal's structure and ground state.", "In our tests on oxides, the gap in r²SCAN with a U missed measured ones by 0.5 eV on average, and was about as often too wide as too narrow.", "r²SCAN+U can choose the wrong magnetic order, or give one to a crystal that really has none."], "caution": "The crystal's structure or ground state is in some doubt; see the notes after the results.", "structure": {"cell": {"a": 4.671, "c": 9.327}, "sites": [["Co", "2a", 0, 0, 0], ["Sb", "4e", 0, 0, 0.3322], ["O", "4f", 0.3105, 0.3105, 0], ["O", "8j", 0.3011, 0.3011, 0.3266]], "relaxed_in": "r²SCAN+U (U = 2.3 eV on Co)", "starting_structure": "a measured one from the Crystallography Open Database"}, "values": {"filled_shells": {"Co 3d": {"electrons_per_atom": 7.2, "centre_eV": -2.24, "lower_mark_eV": -5.2, "upper_mark_eV": -0.2}, "Sb 5s": {"electrons_per_atom": 0.7, "centre_eV": -9.17, "lower_mark_eV": -10.5, "upper_mark_eV": -6.1}, "Sb 5p": {"electrons_per_atom": 1.1, "centre_eV": -5.73, "lower_mark_eV": -7.6, "upper_mark_eV": -3.4}, "O 2p": {"electrons_per_atom": 5.1, "centre_eV": -3.53, "lower_mark_eV": -7.1, "upper_mark_eV": -1.4}}, "shares_within_0.3_eV_of_the_valence_band_top_percent": {"Co 3d": 73, "O 2p": 26, "the rest": 1}, "shares_within_0.3_eV_of_the_conduction_band_bottom_percent": {"Sb 5s": 43, "O 2p": 22, "Sb 5p": 1, "the rest": 35}, "shares_of_the_highest_filled_state_percent": {"Co 3d": 71, "O 2p": 28, "the rest": 1}, "shares_of_the_lowest_empty_state_percent": {"Sb 5s": 44, "O 2p": 18, "the rest": 38}}, "ground_state": {"method": "r²SCAN+U", "program": "our DFT code", "energy_above_hull_meV_per_atom": 0, "magnetic_order": "antiferromagnetic"}, "notes_on_the_results": {"notes": ["The remaining notes are on the crystal's structure and ground state.", "The electrons with a U may settle in several states, and this is the lowest that a search found in this cell."]}, "run_times": {"this_property": ["Our DFT code, r²SCAN+U single point with density of states (36 atoms, 54 k-points, 432-point k-mesh for the density of states, spin-polarised): 10 min on 16 vCPUs (Intel Xeon)."]}}